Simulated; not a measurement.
{"formula": "CsPrMo2O8", "space_group": "Pccm", "property": "infrared spectrum", "method": {"name": "r²SCAN, from the harmonic vibrations at Γ and the Born charges", "program": "our DFT code", "known_error": "In our tests of r²SCAN on 200 measured infrared and Raman lines of 41 crystals, half of the frequencies were within 1.6% and nine in ten within 7%, soft ones worst, but no intensity was compared with a measurement; none of those tests used our PAW files with 4f in the core."}, "notes": ["By symmetry, the optical modes are 9Ag + 11B1g + 8B2g + 8B3g, seen in Raman spectra alone; 7B1u + 10B2u + 10B3u, seen in infrared spectra alone; and 6Au, seen in neither.", "Only a few kinds of bond are examined in naming a mode's motion, so it may also stretch others.", "The lines are at their harmonic, transverse frequencies. Stability away from Γ wasn't calculated. Intensities are areas, averaged over directions and for a mole of the formula as it's written. A relative one has the largest as 100, and is null where symmetry forbids the line. Brackets give the direction of the field that is absorbed. Only the main shares of the kinetic energy are given.", "The remaining notes are on the crystal's structure and ground state.", "Pr is calculated as trivalent, with its 4f electrons held in the core, so their moment and levels are left out. Its PAW file is pslibrary's, regenerated with an added f projector that was set by agreement with VASP.", "Pr's filled 4f level can really lie above the anions' bands, and narrow the gap greatly.", "The gap in r²SCAN is usually too narrow, unless a real 4f level lies inside it."], "values": {"infrared_active_lines": 27, "strongest_line_cm-1": 770, "its_intensity_km_per_mol": 2362, "total_intensity_km_per_mol": 8419, "highest_polar_longitudinal_frequency_cm-1": 966, "lines": [{"frequency_cm-1": 32, "symmetry": "B3g", "relative_intensity": null, "raman_active": true, "kinetic_energy": "Cs 95%"}, {"frequency_cm-1": 43, "symmetry": "B2g", "relative_intensity": null, "raman_active": true, "kinetic_energy": "Cs 46%, Mo 27%, O 16%"}, {"frequency_cm-1": 48, "symmetry": "B3u (∥ a)", "relative_intensity": 0, "raman_active": false, "kinetic_energy": "Cs 77%"}, {"frequency_cm-1": 52, "symmetry": "B1u (∥ c)", "relative_intensity": 0, "raman_active": false, "kinetic_energy": "Cs 77%"}, {"frequency_cm-1": 54, "symmetry": "B2g", "relative_intensity": null, "raman_active": true, "kinetic_energy": "Cs 53%, Mo 19%"}, {"frequency_cm-1": 63, "symmetry": "B2u (∥ b)", "relative_intensity": 2, "raman_active": false, "kinetic_energy": "Cs 75%"}, {"frequency_cm-1": 66, "symmetry": "B1g", "relative_intensity": null, "raman_active": true, "kinetic_energy": "Cs 88%"}, {"frequency_cm-1": 82, "symmetry": "B3g", "relative_intensity": null, "raman_active": true, "kinetic_energy": "O 53%, Mo 35%", "motion": "shifts MoO₄ groups"}, {"frequency_cm-1": 92, "symmetry": "B3g", "relative_intensity": null, "raman_active": true, "kinetic_energy": "O 59%, Pr 36%"}, {"frequency_cm-1": 93, "symmetry": "B1u (∥ c)", "relative_intensity": 3, "raman_active": false, "kinetic_energy": "O 96%", "motion": "turns MoO₄ groups"}, {"frequency_cm-1": 96, "symmetry": "Au", "relative_intensity": null, "raman_active": false, "kinetic_energy": "Mo 71%, O 29%", "motion": "shifts MoO₄ groups"}, {"frequency_cm-1": 98, "symmetry": "B3u (∥ a)", "relative_intensity": 0, "raman_active": false, "kinetic_energy": "Mo 53%, O 36%", "motion": "shifts MoO₄ groups"}, {"frequency_cm-1": 101, "symmetry": "B1g", "relative_intensity": null, "raman_active": true, "kinetic_energy": "Mo 58%, O 26%", "motion": "shifts MoO₄ groups"}, {"frequency_cm-1": 115, "symmetry": "Ag", "relative_intensity": null, "raman_active": true, "kinetic_energy": "Mo 68%, O 32%", "motion": "shifts MoO₄ groups"}, {"frequency_cm-1": 119, "symmetry": "B1g", "relative_intensity": null, "raman_active": true, "kinetic_energy": "Mo 48%, O 40%", "motion": "shifts MoO₄ groups"}, {"frequency_cm-1": 125, "symmetry": "B2u (∥ b)", "relative_intensity": 0, "raman_active": false, "kinetic_energy": "Mo 49%, O 40%", "motion": "shifts MoO₄ groups"}, {"frequency_cm-1": 132, "symmetry": "B2g", "relative_intensity": null, "raman_active": true, "kinetic_energy": "Pr 54%, O 23%, Mo 23%"}, {"frequency_cm-1": 137, "symmetry": "B3g", "relative_intensity": null, "raman_active": true, "kinetic_energy": "Pr 49%, O 29%, Mo 22%"}, {"frequency_cm-1": 139, "symmetry": "B1u (∥ c)", "relative_intensity": 6, "raman_active": false, "kinetic_energy": "Pr 63%, Mo 24%"}, {"frequency_cm-1": 143, "symmetry": "B1g", "relative_intensity": null, "raman_active": true, "kinetic_energy": "O 54%, Pr 42%"}, {"frequency_cm-1": 150, "symmetry": "Ag", "relative_intensity": null, "raman_active": true, "kinetic_energy": "Mo 56%, O 44%", "motion": "shifts MoO₄ groups"}, {"frequency_cm-1": 152, "symmetry": "B3u (∥ a)", "relative_intensity": 2, "raman_active": false, "kinetic_energy": "O 94%", "motion": "turns MoO₄ groups"}, {"frequency_cm-1": 161, "symmetry": "B2u (∥ b)", "relative_intensity": 0, "raman_active": false, "kinetic_energy": "O 94%", "motion": "turns MoO₄ groups"}, {"frequency_cm-1": 165, "symmetry": "B3u (∥ a)", "relative_intensity": 12, "raman_active": false, "kinetic_energy": "Pr 51%, Mo 33%, O 16%"}, {"frequency_cm-1": 171, "symmetry": "Au", "relative_intensity": null, "raman_active": false, "kinetic_energy": "O 100%", "motion": "turns MoO₄ groups"}, {"frequency_cm-1": 176, "symmetry": "B2u (∥ b)", "relative_intensity": 1, "raman_active": false, "kinetic_energy": "Pr 49%, Mo 40%"}, {"frequency_cm-1": 203, "symmetry": "B1g", "relative_intensity": null, "raman_active": true, "kinetic_energy": "O 51%, Pr 36%"}, {"frequency_cm-1": 210, "symmetry": "B1u (∥ c)", "relative_intensity": 0, "raman_active": false, "kinetic_energy": "O 99%", "motion": "turns MoO₄ groups"}, {"frequency_cm-1": 210, "symmetry": "B2g", "relative_intensity": null, "raman_active": true, "kinetic_energy": "O 81%, Pr 17%", "motion": "turns MoO₄ groups"}, {"frequency_cm-1": 216, "symmetry": "Ag", "relative_intensity": null, "raman_active": true, "kinetic_energy": "O 85%", "motion": "turns MoO₄ groups"}, {"frequency_cm-1": 227, "symmetry": "B3g", "relative_intensity": null, "raman_active": true, "kinetic_energy": "O 88%", "motion": "turns MoO₄ groups"}, {"frequency_cm-1": 250, "symmetry": "B2g", "relative_intensity": null, "raman_active": true, "kinetic_energy": "O 97%", "motion": "turns MoO₄ groups"}, {"frequency_cm-1": 254, "symmetry": "Au", "relative_intensity": null, "raman_active": false, "kinetic_energy": "O 100%", "motion": "turns MoO₄ groups"}, {"frequency_cm-1": 261, "symmetry": "B3u (∥ a)", "relative_intensity": 5, "raman_active": false, "kinetic_energy": "O 90%", "motion": "bends MoO₄ groups"}, {"frequency_cm-1": 298, "symmetry": "B3u (∥ a)", "relative_intensity": 0, "raman_active": false, "kinetic_energy": "O 91%", "motion": "bends MoO₄ groups"}, {"frequency_cm-1": 310, "symmetry": "B2u (∥ b)", "relative_intensity": 4, "raman_active": false, "kinetic_energy": "O 85%", "motion": "bends MoO₄ groups"}, {"frequency_cm-1": 314, "symmetry": "B1g", "relative_intensity": null, "raman_active": true, "kinetic_energy": "O 82%, Mo 16%", "motion": "bends MoO₄ groups"}, {"frequency_cm-1": 324, "symmetry": "B3g", "relative_intensity": null, "raman_active": true, "kinetic_energy": "O 98%", "motion": "bends MoO₄ groups"}, {"frequency_cm-1": 340, "symmetry": "B2g", "relative_intensity": null, "raman_active": true, "kinetic_energy": "O 99%", "motion": "bends MoO₄ groups"}, {"frequency_cm-1": 351, "symmetry": "B1u (∥ c)", "relative_intensity": 12, "raman_active": false, "kinetic_energy": "O 84%, Mo 16%", "motion": "bends MoO₄ groups"}, {"frequency_cm-1": 354, "symmetry": "B1g", "relative_intensity": null, "raman_active": true, "kinetic_energy": "O 92%", "motion": "bends MoO₄ groups"}, {"frequency_cm-1": 355, "symmetry": "B3g", "relative_intensity": null, "raman_active": true, "kinetic_energy": "O 89%", "motion": "bends MoO₄ groups"}, {"frequency_cm-1": 357, "symmetry": "Ag", "relative_intensity": null, "raman_active": true, "kinetic_energy": "O 86%", "motion": "bends MoO₄ groups"}, {"frequency_cm-1": 363, "symmetry": "B1u (∥ c)", "relative_intensity": 6, "raman_active": false, "kinetic_energy": "O 98%", "motion": "bends MoO₄ groups"}, {"frequency_cm-1": 363, "symmetry": "Au", "relative_intensity": null, "raman_active": false, "kinetic_energy": "O 96%", "motion": "bends MoO₄ groups"}, {"frequency_cm-1": 366, "symmetry": "B2u (∥ b)", "relative_intensity": 1, "raman_active": false, "kinetic_energy": "O 86%", "motion": "bends MoO₄ groups"}, {"frequency_cm-1": 382, "symmetry": "Ag", "relative_intensity": null, "raman_active": true, "kinetic_energy": "O 94%", "motion": "bends MoO₄ groups"}, {"frequency_cm-1": 382, "symmetry": "B1g", "relative_intensity": null, "raman_active": true, "kinetic_energy": "O 95%", "motion": "bends MoO₄ groups"}, {"frequency_cm-1": 387, "symmetry": "B3u (∥ a)", "relative_intensity": 2, "raman_active": false, "kinetic_energy": "O 91%", "motion": "bends MoO₄ groups"}, {"frequency_cm-1": 392, "symmetry": "B2g", "relative_intensity": null, "raman_active": true, "kinetic_energy": "O 93%", "motion": "bends MoO₄ groups"}, {"frequency_cm-1": 407, "symmetry": "Ag", "relative_intensity": null, "raman_active": true, "kinetic_energy": "O 97%", "motion": "bends MoO₄ groups"}, {"frequency_cm-1": 424, "symmetry": "B2u (∥ b)", "relative_intensity": 5, "raman_active": false, "kinetic_energy": "O 93%", "motion": "bends MoO₄ groups"}, {"frequency_cm-1": 437, "symmetry": "Au", "relative_intensity": null, "raman_active": false, "kinetic_energy": "O 96%", "motion": "bends MoO₄ groups"}, {"frequency_cm-1": 709, "symmetry": "B3u (∥ a)", "relative_intensity": 66, "raman_active": false, "kinetic_energy": "O 77%, Mo 23%", "motion": "stretches Mo–O antisymmetrically"}, {"frequency_cm-1": 725, "symmetry": "B1g", "relative_intensity": null, "raman_active": true, "kinetic_energy": "O 80%, Mo 20%", "motion": "stretches Mo–O antisymmetrically"}, {"frequency_cm-1": 730, "symmetry": "B2u (∥ b)", "relative_intensity": 25, "raman_active": false, "kinetic_energy": "O 79%, Mo 20%", "motion": "stretches Mo–O antisymmetrically"}, {"frequency_cm-1": 739, "symmetry": "Ag", "relative_intensity": null, "raman_active": true, "kinetic_energy": "O 82%, Mo 18%", "motion": "stretches Mo–O antisymmetrically"}, {"frequency_cm-1": 761, "symmetry": "B3g", "relative_intensity": null, "raman_active": true, "kinetic_energy": "O 81%, Mo 19%", "motion": "stretches Mo–O antisymmetrically"}, {"frequency_cm-1": 770, "symmetry": "B1u (∥ c)", "relative_intensity": 100, "raman_active": false, "kinetic_energy": "O 82%, Mo 18%", "motion": "stretches Mo–O antisymmetrically"}, {"frequency_cm-1": 818, "symmetry": "B2g", "relative_intensity": null, "raman_active": true, "kinetic_energy": "O 77%, Mo 23%", "motion": "stretches Mo–O antisymmetrically"}, {"frequency_cm-1": 833, "symmetry": "B2u (∥ b)", "relative_intensity": 36, "raman_active": false, "kinetic_energy": "O 86%", "motion": "stretches Mo–O"}, {"frequency_cm-1": 851, "symmetry": "B3u (∥ a)", "relative_intensity": 45, "raman_active": false, "kinetic_energy": "O 84%, Mo 16%", "motion": "stretches Mo–O"}, {"frequency_cm-1": 871, "symmetry": "B1g", "relative_intensity": null, "raman_active": true, "kinetic_energy": "O 87%", "motion": "stretches Mo–O"}, {"frequency_cm-1": 873, "symmetry": "Au", "relative_intensity": null, "raman_active": false, "kinetic_energy": "O 80%, Mo 20%", "motion": "stretches Mo–O antisymmetrically"}, {"frequency_cm-1": 876, "symmetry": "Ag", "relative_intensity": null, "raman_active": true, "kinetic_energy": "O 94%", "motion": "stretches Mo–O"}, {"frequency_cm-1": 934, "symmetry": "B3u (∥ a)", "relative_intensity": 2, "raman_active": false, "kinetic_energy": "O 93%", "motion": "stretches Mo–O"}, {"frequency_cm-1": 935, "symmetry": "B2u (∥ b)", "relative_intensity": 19, "raman_active": false, "kinetic_energy": "O 93%", "motion": "stretches Mo–O"}, {"frequency_cm-1": 952, "symmetry": "B1g", "relative_intensity": null, "raman_active": true, "kinetic_energy": "O 90%", "motion": "stretches Mo–O"}, {"frequency_cm-1": 970, "symmetry": "Ag", "relative_intensity": null, "raman_active": true, "kinetic_energy": "O 86%", "motion": "stretches Mo–O"}]}, "structure": {"cell": {"a": 5.139, "b": 9.659, "c": 8.322}, "sites": [["Cs", "2e", 0, 0, 0.25], ["Pr", "2g", 0, 0.5, 0.25], ["Mo", "4q", 0.4814, 0.2991, 0], ["O", "4q", 0.2581, 0.5711, 0], ["O", "4q", 0.376, 0.862, 0], ["O", "8r", 0.27, 0.3075, 0.1687]], "relaxed_in": "r²SCAN", "starting_structure": "a measured one from the Crystallography Open Database"}, "ground_state": {"method": "r²SCAN", "program": "our DFT code", "energy_above_hull_meV_per_atom": 0, "magnetic_order_without_4f_moments": "none"}, "notes_on_the_results": {"notes": ["The Born charges, as means over directions and each element's atoms, are 1.49 for Cs, 4.28 for Pr, 4.32 for Mo and −1.80 for O. A line's dipole needn't follow from the mean Born charges, since their principal values run from 1.21 to 1.83 for Cs, from 3.36 to 5.20 for Pr and from −3.63 to −0.60 for O."]}, "run_times": {"this_property": ["Our DFT code, r²SCAN DFPT Γ-point phonons, permittivity and Born charges with their ground state (24 atoms, 24 k-points): 8.7 min on 16 vCPUs (Intel Xeon)."]}}